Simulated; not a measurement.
{"material": "amorphous Ni₅₅Ir₁₈P₁₈Ta₉", "nominal_atomic_percent": {"Ir": 18.0, "Ni": 55.0, "P": 18.0, "Ta": 9.0}, "how_its_cells_were_made": "The learned potential PET-MAD-S 1.6 cooled 6 melts of about 100 atoms (starting temperature 2200 to 2400 K) at 24 to 26 K/ps, with its pressure corrected to DFT's, to 45% of their starting temperature, and then to 300 K in a few ps. VASP, in r²SCAN at one k-point, without spin, then relaxed each glass's atoms and volume at 0 K. So fast a quench leaves more disorder than a real glass has, and the composition may really crystallise or unmix.", "cell": "Number 3 of 6. One cell's values scatter about the glass's.", "atoms_in_the_cell": {"Ir": 17, "Ni": 54, "P": 18, "Ta": 9}, "structure": {"method": "A learned potential's quench, relaxed in r²SCAN by VASP.", "cubic_cell_side_angstrom": 10.662, "positions_angstrom": {"Ir": [[0.41, 7.6, 3.07], [1.25, 8.43, 5.47], [7.2, 2.59, 3.82], [4.84, 8.85, 9.03], [9.44, 9.3, 4.38], [0.81, 4.36, 0.83], [7.58, 1.24, 7.43], [8.15, 3.59, 9.16], [3.94, 2.59, 6.16], [0.42, 10.57, 1.21], [4.84, 5.49, 2.23], [3.29, 7.28, 3.72], [0.81, 1.53, 7.12], [6.73, 1.25, 10.12], [9.93, 9.42, 9.81], [1.02, 2.27, 2.78], [4.72, 0.77, 4.25]], "Ni": [[3.27, 8.51, 6.96], [2.34, 6.3, 1.59], [2.35, 8.92, 2.01], [9.86, 4.85, 7.32], [6.72, 4.74, 0.4], [9.96, 5.47, 9.65], [3.25, 0.71, 2.05], [6.03, 4.84, 4.89], [9.31, 1.09, 5.6], [8.45, 7.07, 3.65], [8.53, 0.25, 0.77], [9.33, 1.19, 9.29], [1.05, 10.27, 3.65], [1.07, 0.35, 9.37], [7.84, 2.6, 1.3], [4.65, 2.6, 0.54], [10.1, 6.64, 5.34], [7.29, 8.35, 5.52], [7.17, 9.33, 2.97], [6.81, 7.59, 7.87], [7.37, 5.04, 2.75], [6.36, 9.33, 0.55], [0.73, 7.88, 0.6], [7.19, 0.18, 4.83], [9.54, 3.77, 2.77], [9.52, 6.13, 1.54], [1.12, 6.77, 7.51], [6.12, 5.07, 7.94], [9.88, 8.54, 7.23], [4.89, 8.98, 5.1], [7.0, 7.16, 1.47], [4.1, 3.74, 8.46], [3.61, 4.59, 4.28], [2.01, 4.08, 7.36], [5.98, 9.93, 6.94], [4.35, 0.31, 10.48], [4.01, 5.07, 10.55], [5.97, 6.67, 9.95], [0.28, 3.17, 9.08], [2.88, 1.62, 8.45], [10.02, 3.47, 5.19], [3.01, 3.81, 2.03], [2.84, 6.24, 5.95], [5.25, 6.88, 6.19], [10.14, 2.18, 0.71], [8.31, 7.36, 9.98], [1.82, 6.23, 9.91], [7.77, 3.64, 6.25], [2.61, 0.09, 5.88], [2.04, 8.59, 9.12], [1.71, 3.19, 5.14], [7.78, 6.12, 6.17], [4.8, 9.32, 2.58], [5.22, 1.51, 8.15]], "P": [[0.87, 5.17, 5.93], [8.58, 4.95, 4.52], [1.05, 9.83, 7.35], [9.47, 2.63, 7.38], [2.22, 4.16, 9.52], [0.01, 7.41, 9.2], [2.49, 9.97, 0.12], [8.12, 5.87, 8.33], [3.96, 10.52, 7.63], [0.62, 1.29, 4.85], [4.42, 4.82, 6.45], [3.26, 2.47, 3.72], [9.08, 4.24, 0.6], [6.12, 2.03, 5.81], [3.12, 9.63, 4.02], [5.92, 3.47, 2.11], [8.39, 9.93, 6.49], [5.88, 3.37, 9.5]], "Ta": [[1.07, 5.15, 3.41], [3.82, 6.56, 8.43], [5.93, 7.17, 3.74], [6.03, 0.79, 1.97], [7.54, 9.69, 9.03], [9.24, 0.96, 3.02], [4.29, 7.71, 0.74], [9.1, 8.64, 1.61], [2.08, 2.03, 0.27]]}}, "density": {"method": "The volume that VASP's r²SCAN gave after the learned potential's quench.", "known_error": "Against 31 measured amorphous metals it was 3% high on average, and its root-mean-square error in a change was 9%.", "g_per_cm3": 11.8}, "resistivity": {"method": "Calculated by the Kubo–Greenwood formula, in r²SCAN without spin, by our plane-wave PAW DFT code, at 500 eV on a shifted 3×3×3 mesh. The formula's delta function is broadened to a half-width of 0.1 eV at 1/e of its height. The conductivity is averaged over the axes. The structure is VASP's relaxed one, with no thermal motion, so the temperature enters only by the Fermi function. Spin–orbit coupling, localisation beyond the cell, and a real sample's impurities, voids and surfaces are left out.", "known_error": "It narrowly missed our bar on 93 measured amorphous metals with under 40% of Mn, Fe and Co. It was about 10% low on average, and the root-mean-square error of the logarithm was 26% (32% among films), against 53% for one constant. By a split made afterwards, the 71 that are based on transition metals give 21% against 28%, with 83% of clearly different pairs in the right order, where our bar is 85%. All ten that measure over 300 µΩ cm came out at 0.4 to 0.7 of that. Only one of the 93 held nitrogen, and none was a boride or phosphide of an early transition metal.", "cautions": ["Some of these results are doubtful; see the notes after them."], "at_300_k_microohm_cm": 174.0, "at_other_broadenings_microohm_cm": {"0.05 eV": 183.0, "0.2 eV": 170.0, "0.4 eV": 164.0}, "notes_on_the_results": {"cautions": ["In this cell, the program found no broadening at which the conductivity is level at 300 K.", "Among the checked alloys that were calculated at 100 to 200 µΩ cm, one constant did as well as this method (22%), so a small difference from another such alloy may not be real."]}}, "density_of_states": {"method": "Our sums over the same levels, in r²SCAN without spin, by our plane-wave PAW DFT code, each broadened by exp(−x²/s²) with s = 0.15 eV, and counting both spins.", "known_error": "It wasn't checked against measurements. A measured Sommerfeld coefficient is larger than the bare one, by the electrons' coupling to vibrations and spins.", "at_the_fermi_level_per_ev_and_atom": 0.61}, "run_times": ["r²SCAN ground state and Kubo–Greenwood sums in our DFT code (98 atoms): 217 s on 16 vCPUs (AMD EPYC)."]}